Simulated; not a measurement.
{"formula": "Hg2BeTe3", "space_group": "Cmc2_1", "property": "point defect", "of": {"defect": "Al on Be's site"}, "method": {"name": "r²SCAN+rVV10 supercell at one k-point, searched from several starting structures in PBEsol, corrected for its size, and set against HSE06's band edges", "program": "VASP 6.6.1, with our DFT code for the band edges and the permittivity, and pydefect 0.10.1 for the correction", "known_error": "Twenty donors' levels were 0.15 eV from measured ones on average, but the seven deeper than 0.1 eV were 0.4 off and the worst 1.4; formation energies were 0.5 eV off for Schottky and Frenkel pairs, nearly all in halides, and a like calculation of neutral oxygen vacancies was 0.8 eV off."}, "notes": ["Charges from +1 to −1 were calculated, in a supercell of 48 atoms whose images lie 10.5 Å apart. There, at one mean-value k-point, away from Γ, VASP relaxed eleven defect structures with PBEsol, and then, with r²SCAN+rVV10, the best at each charge that the defect held. A relaxation stops, often at its first step in the second functional, once it is predicted to gain under 4 meV more in the first or 8 meV in the second, and that gain is counted. One that runs out of steps may have up to 50 meV left. The size correction (after Kumagai and Oba) uses a static permittivity of 15.8 to 15.9 by axis.", "Only the nearest neighbours are listed, so longer bonds may be left out.", "The remaining notes are on the crystal's structure and ground state.", "Without spin–orbit coupling, a narrow gap in r²SCAN+rVV10 of a compound of Sb, Te, Hg or Tl can be too wide as well as too narrow.", "With spin–orbit coupling a gap in r²SCAN+rVV10 is usually too narrow, so it needn't be nearer the real one than the gap without."], "structure": {"cell": {"a": 13.102, "b": 7.596, "c": 7.195}, "sites": [["Hg", "8b", 0.1584, 0.1696, 0], ["Be", "4a", 0, 0.3459, 0.494], ["Te", "4a", 0, 0.3686, 0.8377], ["Te", "8b", 0.1506, 0.1866, 0.391]], "relaxed_in": "r²SCAN+rVV10", "starting_structure": "a calculated one from the Open Quantum Materials Database"}, "values": {"host_band_gap_eV": 1.22, "stable_charges": [1, 0], "transition_levels": [{"charges": "+1/0", "above_valence_band_eV": 1.21, "below_conduction_band_eV": 0.01, "kind": "shallow donor"}], "formation_energy_with_fermi_level_at_valence_band_top_eV": {"+1": -0.4, "0": 0.82, "-1": 2.43}, "formation_energy_with_fermi_level_in_mid_gap_eV": 0.21, "growth_for_these_energies": {"favours_the_defect": "most", "chemical_potentials_from_elements_at_0_K_eV": {"Al": -0.95, "Be": -0.6}, "in_equilibrium_with": ["the phases into which the crystal would decompose, in its place", "elemental Hg", "solid BeTe from the Materials Project", "solid HgTe from the Materials Project", "solid HgAl₂Te₄ from the Materials Project"]}}, "ground_state": {"method": "r²SCAN+rVV10", "program": "our DFT code", "energy_above_hull_meV_per_atom": 13, "magnetic_order": "none"}, "notes_on_the_results": {"notes": ["Aligned by the mean electrostatic potential, HSE06's valence-band top lies 0.22 eV below r²SCAN+rVV10's, and its conduction-band bottom 0.19 eV above r²SCAN+rVV10's, whose gap is 0.81 eV with the supercell's settings. These values leave out spin–orbit coupling, which narrows the ground state's gap by 0.25 eV. Unless it is said below, a deep level stays put while those edges move, so its depth changes by that edge's shift.", "The level (+1/0) is shallow: no deeper state of its electron was found by a search that began in PBEsol, and a hydrogen-like model with a calculated band mass of 0.1 free-electron masses binds it by under 0.01 eV. No negative state was found to be stable in the gap (though the crossing (+1/−1) lies only 0.19 eV inside the conduction band).", "At a charge of +1, it has 4 Te at 2.58 to 2.62 Å, where Be had 4 Te at 2.43 to 2.48 Å.", "At a charge of −1 it or the atoms near it can rearrange, but the best such structure that was found misses being stable by 0.39 eV where it comes nearest: it has 4 Te at 2.57 to 2.62 Å, where Be had 4 Te at 2.43 to 2.48 Å, and one Hg atom has moved 1.7 Å off its site.", "These energies put the crystal 13 meV per atom above its competing phases of other formulas, which is within the functional's error, so it is taken as level with them, which narrows the chemical potentials' range or fixes them.", "At a charge of −1 the extra electrons spread widely from each of the search's usual starting structures that settled in PBEsol, whose conduction band lies too low. So four distorted starting structures were relaxed again at a k-point where that band lies 0.36 eV higher. The lowest structure that kept those electrons localised was relaxed in r²SCAN+rVV10 at the usual k-point, and kept them there too.", "With the Fermi level less than 0.40 eV above the valence-band top its energy is below zero, so it would form until it had pushed the Fermi level back."]}, "run_times": {"this_property": ["Our DFT code, r²SCAN single point, 2 runs (12 atoms): 13 s (36 k-points) and 36 s (120 k-points) on 4 vCPUs (AMD EPYC).", "Our DFT code, r²SCAN single point with band energies (12 atoms, 72 k-points, bands at 76 k-points): 22 s on 16 vCPUs (Intel Xeon).", "Our DFT code, r²SCAN single point with band energies, 2 runs (12 atoms, bands at 4 k-points): 16 s (64 k-points) and 22 s (72 k-points) on 4 vCPUs.", "Our DFT code, HSE06 single point with band energies (12 atoms, 48 k-points, bands at 1 k-point): 4.3 min on 16 vCPUs (AMD EPYC).", "Our DFT code, r²SCAN DFPT Γ-point phonons, permittivity and Born charges with their ground state (12 atoms, 72 k-points, further k-points of its own for the field's response): 1.9 min on 16 vCPUs (AMD EPYC).", "pydefect, finite-size charge corrections, 11 runs: 2 to 3 s each on 4 vCPUs (AMD EPYC), summing to 28 s.", "Its runs, timed or not, include those on the perfect crystal, and any on an element, but not those behind its hull of competing phases."]}}